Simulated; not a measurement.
{"subject": "Diffusion of one Zr adatom on Ir(111)", "series": ["Adatoms on Ir(111), in which the adatom changes", "Zr adatoms on metals' close-packed faces, in which the substrate's metal changes"], "substrate": "The cell has Ir₆₄ and one adatom, in 10.84 × 10.84 Å at 60°, and is 22.1 Å high. It was cut from the fcc crystal (a = 3.834 Å in r²SCAN+rVV10), with close-packed rows along x, and its lowest 32 atoms are held. The clean slab was relaxed in each semilocal method, also from one random shake, which found nothing lower by over 0.02 eV. No other reconstruction was tried, whatever the real face does.", "method": {"r²SCAN+rVV10": "Plane-wave PAW in the DFT code, with a cutoff of 570 eV (the middle of a smooth one), 3 × 3 k-points centred on Γ, Gaussian smearing of 0.15 eV extrapolated to zero, and a dipole correction. Sites and saddles were run without spin, unless a test of each found a lower magnetic state. Each site and saddle is converged to 0.03 eV/Å on DFT's own forces, and each saddle's DFT curvature along its path is negative or nearly zero, unless a doubt says otherwise. Forces had an SCF tolerance of 1e-6 eV an atom, which is looser than the default. Each energy had the default, and the program's search for lower electronic states.", "PBEsol": "Converged in the same way at its own lattice constant (-0.1%), with a cutoff of 420 eV. Its points began at r²SCAN+rVV10's, and it had no search of its own for other sites or paths.", "RPBE": "Converged in the same way at its own lattice constant (+1.4%), with a cutoff of 420 eV. Its points began at r²SCAN+rVV10's, and it had no search of its own for other sites or paths.", "search": "The learned potential PET-MAD-S v1.6.0 and then PET-OMAD-S v1.0.0, corrected to this case's 11 r²SCAN+rVV10 points, proposed the structures. From 6 unlike places it found 2 sites and traced 2 paths between sites, and 4 exchanges with one surface atom, of which DFT followed the lowest if it came within about 0.6 eV of the hops. Every energy here is DFT's, but which sites a saddle joins, and the stability of each point in other directions, rest on that corrected potential. An exchange that DFT didn't follow can still end far below the adatom's lowest site.", "left_out": "The energies have no zero-point or thermal part, and no spin–orbit coupling. The cell is neutral, and the surface has no defects but those named."}, "known_errors": ["Against 87 measured barriers on flat faces, mostly of metals, r²SCAN+rVV10's median error is 26% (0.08 eV), more often too high than too low, which misses our mark of 20%. Between cases that share an adatom or a substrate and differ by over 0.1 eV, it has the right order in 169 of 186 pairs, with a mean error of 47% of the mean difference. The measurements have errors too, and those of different laboratories sometimes differ severalfold. On the 67 that all three have, the median errors are 25% in r²SCAN+rVV10, 26% in PBEsol and 19% in RPBE.", "Against 26 measured adsorption energies of metal atoms, nearly all on metals, r²SCAN+rVV10's median error is 26% (0.53 eV; always guessing the measured median gives 15%), and it binds too strongly in 21. That misses our mark of 10%.", "A harder search from other starts, begun on another potential, was made for 24 random cases of this sort. It changed none of 31 barriers by over 0.03 eV, and 2 more had a value in only one of the searches. Rearranged structures are only met by chance, and it met one over 0.1 eV below the usual search's lowest in 1 of those cases. In one its lowest site was 1.6 eV (20%) higher.", "In 15 random cases on flat metals, two more layers with a finer k-mesh and more vacuum changed barriers by a mean of 0.01 eV (2% of their mean size) and at most 0.03 eV, and adsorption energies by a mean of 0.04 eV (1% or less of their mean size) and at most 0.14 eV. In 1 case the larger cell gave no barrier. In one more the two cells' lowest sites were unlike structures, 2.8 eV apart.", "In 11 random cases on flat metals, a wider cell changed barriers by a mean of 0.01 eV (3% of their mean size) and at most 0.07 eV, and adsorption energies by a mean of 0.04 eV (1% of their mean size) and at most 0.11 eV. In one more the two cells' lowest sites were unlike structures, 1.1 eV apart."], "meanings": "An adsorption energy is from the clean slab and the free atom, and is negative where the atom binds. A barrier for hopping is the highest saddle on the lowest route that was found from the adatom's lowest site to a copy of it, less that site's energy. A structure counts as rearranged, and not as a site, if an atom of the slab has left its place, or if the adatom lies over 2 Å below where it would touch the slab from above (by covalent radii).", "energies_eV": {"barrier for hopping, in the easiest direction": {"r²SCAN+rVV10": 0.404, "PBEsol": 0.405, "RPBE": 0.379}, "adsorption energy": {"r²SCAN+rVV10": -7.747, "PBEsol": -8.331, "RPBE": -7.131}}, "agreement_between_methods": ["The barrier for hopping spans 0.026 eV among these 3 methods, or 7% of their mean size.", "The adsorption energy spans 1.200 eV among these 3 methods, or 16% of their mean size.", "They agree on the sign of each energy that more than one of them gives."], "rates_per_second": {"about": "At 25, 100, 250 and 400 °C, for crossing one copy of that saddle from the site that its barrier counts from, by transition-state theory with no tunnelling or recrossing. Every method takes r²SCAN+rVV10's prefactors, which treat the adatom alone, on a held slab, as a quantum harmonic oscillator. The prefactors haven't been checked against measurements, and an error of 0.1 eV in a barrier changes a rate 49-fold at 25 °C and 5.6-fold at 400 °C.", "hopping, in the easiest direction": {"prefactor": "2.6e12, 2.6e12, 2.6e12, 2.6e12 (from vibrations of 3.2, 3.2 and 7.8 THz at the site, and 4.0 and 7.7 THz across the saddle)", "r²SCAN+rVV10": "3.9e5, 9.1e6, 3.3e8, 2.5e9", "PBEsol": "3.7e5, 8.8e6, 3.3e8, 2.4e9", "RPBE": "1.0e6, 2.0e7, 5.8e8, 3.8e9", "fastest_over_slowest": "2.8, 2.2, 1.8, 1.6"}}, "routes_in_r²SCAN+rVV10": {"barrier for hopping, in the easiest direction": "Routes of this height span the whole plane. On the corrected potential one of them has 2 moves, of 1.6 and 1.6 Å, and advances by (-1.4, 2.4) Å."}, "sites_and_saddles_in_r²SCAN+rVV10": {"lowest site": {"place": "an hcp hollow (above an atom of the second layer)", "nearest_neighbours_A": "3 Ir at 2.50", "height_over_the_clean_slab's_outermost_atom_A": 1.95, "most_displaced_atom_of_the_slab": "Ir, by 0.12 Å", "adatom's_Bader_charge_e": 1.48, "adatom's_Hirshfeld_moment_muB": 0.0, "change_in_the_work_function_eV": -1.49, "atoms_around_the_adatom_A": "Zr 0.00 0.00 0.00; Ir -1.43 0.83 -1.87; Ir 0.00 -1.66 -1.87; Ir 1.43 0.83 -1.87; Ir -2.72 -1.57 -1.94; Ir 0.00 3.15 -1.94; Ir 2.73 -1.57 -1.94; Ir 0.00 0.00 -4.11"}, "saddle of the hop": {"energy_over_the_lowest_site_eV": 0.404, "place": "a bridge", "nearest_neighbours_A": "2 Ir at 2.42, 1 Ir at 2.88", "height_over_the_clean_slab's_outermost_atom_A": 1.97, "most_displaced_atom_of_the_slab": "Ir, by 0.12 Å", "adatom's_Bader_charge_e": 1.48, "adatom's_Hirshfeld_moment_muB": 0.0, "change_in_the_work_function_eV": -1.5, "adatom's_rough_share_of_the_motion_along_the_path": 0.93, "atoms_around_the_adatom_A": "Zr 0.00 0.00 0.00; Ir -1.46 -0.12 -1.92; Ir 1.46 -0.12 -1.92; Ir 0.00 2.20 -1.85; Ir 0.00 -2.49 -1.90; Ir 2.73 2.23 -1.96; Ir -2.73 2.23 -1.96; Ir 2.73 -2.50 -1.98; Ir -2.73 -2.50 -1.98"}, "other site 1": {"energy_over_the_lowest_site_eV": 0.257, "place": "an fcc hollow (above no atom of the second layer)", "nearest_neighbours_A": "3 Ir at 2.50", "height_over_the_clean_slab's_outermost_atom_A": 2.01, "most_displaced_atom_of_the_slab": "Ir, by 0.12 Å", "adatom's_Bader_charge_e": 1.48, "adatom's_Hirshfeld_moment_muB": 0.0, "change_in_the_work_function_eV": -1.53, "atoms_around_the_adatom_A": "Zr 0.00 0.00 0.00; Ir 1.41 -0.81 -1.90; Ir -1.41 -0.81 -1.90; Ir 0.00 1.62 -1.90; Ir 0.00 -3.15 -1.99; Ir 2.73 1.58 -1.99; Ir -2.73 1.58 -1.99"}}, "clean_surface": {"work_function_eV": {"r²SCAN+rVV10": 5.57, "PBEsol": 5.57, "RPBE": 5.31}, "top_layer's_d_band_centre_from_the_Fermi_level_eV": {"r²SCAN+rVV10": {"Ir": -2.32}}}, "free_atom": {"moment_muB": {"r²SCAN+rVV10": 4.0, "PBEsol": 4.0, "RPBE": 2.0}, "note": "Each is that method's lowest state, while the real atom has 2 unpaired electrons (by ASE's table)."}, "run_times": ["r²SCAN+rVV10 relaxation of a bulk metal in the DFT code (1 atoms): 12 s on 8 vCPUs (AMD EPYC).", "r²SCAN+rVV10 relaxation of a clean slab (64 atoms): 551 s on 16 vCPUs (AMD EPYC).", "search for sites and paths on the learned potential PET-MAD-S v1.6.0 (65 atoms): 336 s on 8 vCPUs (AMD EPYC).", "r²SCAN+rVV10 single points that steer the search in the DFT code, 2 runs (65 atoms): 321 to 861 s each on 16 vCPUs (Intel Xeon).", "search for sites and paths on the learned potential PET-OMAD-S v1.0.0, corrected to the DFT points so far, 2 runs (65 atoms): 150 to 225 s each on 8 vCPUs (AMD EPYC).", "r²SCAN+rVV10 points that settle a minimum, and its search for lower states, in the DFT code, 2 runs (65 atoms): 790 to 1,134 s each on 16 vCPUs (AMD EPYC, Intel Xeon).", "r²SCAN+rVV10 points that settle a saddle, and its search for lower states, in the DFT code (65 atoms): 2,467 s on 16 vCPUs (Intel Xeon).", "r²SCAN+rVV10 single point of a clean slab, with the search for lower states, in the DFT code (64 atoms): 474 s on 16 vCPUs (AMD EPYC).", "r²SCAN+rVV10 states of a free atom in the DFT code (1 atoms): 752 s on 8 vCPUs (AMD EPYC).", "r²SCAN+rVV10 single points for the adatom's vibrations in the DFT code, 2 runs (65 atoms): 350 to 578 s each on 16 vCPUs (AMD EPYC 9755, Intel Xeon).", "PBEsol relaxation of a bulk metal in the DFT code (1 atoms): 8 s on 8 vCPUs (AMD EPYC).", "PBEsol relaxation of a clean slab, 2 runs (64 atoms): 17 to 185 s each on 16 vCPUs (AMD EPYC).", "PBEsol single point of a clean slab, with the search for lower states, in the DFT code (64 atoms): 175 s on 16 vCPUs (AMD EPYC).", "PBEsol states of a free atom in the DFT code (1 atoms): 100 s on 8 vCPUs (AMD EPYC).", "PBEsol points that settle a minimum, and its search for lower states, in the DFT code, 2 runs (65 atoms): 229 to 251 s each on 16 vCPUs (AMD EPYC).", "PBEsol points that settle a saddle, and its search for lower states, in the DFT code (65 atoms): 696 s on 16 vCPUs (Intel Xeon).", "RPBE relaxation of a bulk metal in the DFT code (1 atoms): 9 s on 8 vCPUs (AMD EPYC).", "RPBE relaxation of a clean slab, 2 runs (64 atoms): 16 to 190 s each on 16 vCPUs (AMD EPYC).", "RPBE single point of a clean slab, with the search for lower states, in the DFT code (64 atoms): 210 s on 16 vCPUs (AMD EPYC).", "RPBE states of a free atom in the DFT code (1 atoms): 22 s on 8 vCPUs (AMD EPYC).", "RPBE points that settle a minimum, and its search for lower states, in the DFT code, 2 runs (65 atoms): 238 to 548 s each on 16 vCPUs (AMD EPYC, Intel Xeon).", "RPBE points that settle a saddle, and its search for lower states, in the DFT code (65 atoms): 362 s on 16 vCPUs (Intel Xeon)."]}